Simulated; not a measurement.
{"formula": "La4SnS3", "space_group": "I4/mmm", "property": "band gap", "method": {"name": "HSE06, without phonons or spin–orbit coupling, but for the values that name the coupling", "program": "dft", "known_error": "In our tests HSE06 closed several narrow gaps, of up to 0.3 eV, and an optical one of 0.75 eV. A zero can also be false where the real crystal has a lower symmetry."}, "notes": ["The calculation keeps the crystal's symmetry, so it could miss a gap that needs orbitals or charges to order, or atoms to pair."], "structure": {"cell": {"a": 6.075, "c": 12.11}, "sites": [["La", "4c", 0, 0.5, 0], ["La", "4e", 0, 0, 0.2589], ["Sn", "2a", 0, 0, 0], ["S", "2b", 0, 0, 0.5], ["S", "4d", 0, 0.5, 0.25]], "relaxed_in": "r²SCAN+rVV10", "starting_structure": "a calculated one from the Alexandria database"}, "values": {"band_gap_eV": 0.0, "band_gap_with_spin_orbit_eV": 0.0}, "ground_state": {"method": "r²SCAN+rVV10", "program": "dft", "energy_above_hull_meV_per_atom": 50, "band_gap_eV": 0.0, "band_gap_with_spin_orbit_eV": 0.0, "magnetic_order": "none"}, "notes_on_the_results": {"notes": ["When HSE06 is made self-consistent with spin–orbit coupling, there is still no gap."]}, "run_times": {"this_property": ["HSE06 single point with band energies (8 atoms, 75 k-points, bands at 9 k-points): 23 s on 16 vCPUs (AMD EPYC).", "r²SCAN+SOC single point with band energies (8 atoms, 147 k-points, with a search for the band edges over many further k-points): 27 s on 16 vCPUs (AMD EPYC).", "HSE06+SOC single point with band energies (8 atoms, 75 k-points, bands at 4 k-points): 2.8 min on 16 vCPUs (AMD EPYC).", "r²SCAN single point, 2 runs (8 atoms): 6 s (75 k-points) and 11 s (392 k-points) on 4 vCPUs (AMD EPYC).", "r²SCAN single point with band energies (8 atoms, 200 k-points, bands at 112 k-points): 12 s on 16 vCPUs (AMD EPYC).", "Together these used 62 vCPU-minutes."]}}